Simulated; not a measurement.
{"formula": "Cs3Na2SnP3", "space_group": "Cmce", "property": "lattice thermal conductivity", "of": {"temperature_K": 300}, "method": {"name": "the phonons' Boltzmann equation with three-phonon, four-phonon and isotope scattering, and wave-like tunnelling between branches, on forces from r²SCAN+rVV10", "program": "The DFT code, phono3py 4.13 and FourPhonon 1.3, with our own scripts for the force constants", "known_error": "In our test of r²SCAN near 300 K on 44 crystals that are bonded in three dimensions, it lay typically 13% above single crystals' measured values and 50% above polycrystals', and one in ten was off by a factor of 2."}, "notes": ["The crystal is taken as perfectly ordered, and any mixing of its elements on one kind of site, as in a solid solution, would usually lower the conductivity, and greatly if their masses differ widely.", "The conductivity is a mean over directions, for the perfect lattice as it is at 0 K, whether or not that survives to this temperature.", "The force constants were fitted to the forces in 40 randomly displaced supercells, with Born charges found by perturbation theory with r²SCAN.", "The strongest bonds set the cubic forces' share, which says little of a loosely held atom.", "The carriers' medians are weighted by the heat that each mode carries, and that of the free path needn't be the product of the other two. These medians follow whichever modes still carry the heat, so more scattering can raise them.", "Branches are counted from the lowest at each wavevector.", "The phonons' mesh has 126 wavevectors, and a listed mode's share of the heat is that of all its equivalent wavevectors together. The modes nearest Γ also stand for the longer waves that the mesh misses, so their shares, and those of the lowest frequencies, depend on the mesh.", "Tunnelling between branches is in the conductivity, and is left out of the shares of the heat and of the medians.", "An element's sites are numbered in the order in which the structure lists them.", "Wavevectors q are in the reciprocal axes of the conventional cell.", "The values leave out spin–orbit coupling.", "The remaining notes are on the crystal's structure and ground state.", "The gap in r²SCAN+rVV10 is typically 20 to 30% too narrow, by our tests."], "values": {"conductivity_W_per_m_K": 0.9, "conductivity_by_axis_W_per_m_K": {"a": 0.97, "b": 1.1, "c": 0.66}, "isotopically_pure_conductivity_W_per_m_K": 0.9, "conductivity_in_100_nm_grains_W_per_m_K": 0.7, "conductivity_by_axis_within_one_100_nm_grain_W_per_m_K": {"a": 0.76, "b": 0.85, "c": 0.51}, "frequency_below_which_heat_is_carried_in_100_nm_grains_cm-1": {"50%": 30, "90%": 137}, "percent_of_heat_by_the_lowest_three_branches_in_100_nm_grains": 47, "lattice_thermal_diffusivity_mm2_per_s": 0.71, "isochoric_heat_capacity_MJ_per_m3_K": 1.27, "heat_carriers": {"median_free_path_nm": 27, "median_speed_km_per_s": 1.7, "median_lifetime_ps": 13, "percent_of_heat_capacity_that_carries_half_the_heat": 0.62}, "frequency_below_which_heat_is_carried_cm-1": {"50%": 27, "90%": 96}, "percent_of_heat_by_frequency_cm-1": {"0 to 20": 29, "20 to 40": 46, "40 to 60": 10, "60 to 80": 2, "80 to 100": 2, "100 to 120": 1, "120 to 140": 1, "140 to 160": 1, "160 to 180": 1, "180 to 200": 1, "over 200": 5}, "percent_of_heat_by_branch": {"1": 19, "2": 21, "3": 13, "4": 6, "5": 14, "6": 1, "7 to 108": 25}, "modes_that_carry_the_most_heat": [{"branch": 3, "at": "q = (1/3, 0, 0)", "equivalent_wavevectors": 2, "frequency_cm-1": 19, "speed_km_per_s": 3.3, "lifetime_ps": 33, "percent_of_heat": 4.0}, {"branch": 5, "at": "q = (1/3, 1/7, 1/3)", "equivalent_wavevectors": 8, "frequency_cm-1": 34, "speed_km_per_s": 2.6, "lifetime_ps": 12, "percent_of_heat": 3.5}, {"branch": 5, "at": "q = (0, 0, 1/3)", "equivalent_wavevectors": 2, "frequency_cm-1": 21, "speed_km_per_s": 2.6, "lifetime_ps": 31, "percent_of_heat": 3.5}, {"branch": 5, "at": "q = (0, 1/7, 1/3)", "equivalent_wavevectors": 4, "frequency_cm-1": 30, "speed_km_per_s": 2.8, "lifetime_ps": 16, "percent_of_heat": 3.3}, {"branch": 3, "at": "q = (0, 1/7, 0)", "equivalent_wavevectors": 2, "frequency_cm-1": 23, "speed_km_per_s": 3.1, "lifetime_ps": 20, "percent_of_heat": 3.0}, {"branch": 2, "at": "q = (1/3, 0, 0)", "equivalent_wavevectors": 2, "frequency_cm-1": 12, "speed_km_per_s": 2.0, "lifetime_ps": 66, "percent_of_heat": 3.0}, {"branch": 3, "at": "q = (1/3, 1/7, 0)", "equivalent_wavevectors": 4, "frequency_cm-1": 28, "speed_km_per_s": 2.8, "lifetime_ps": 15, "percent_of_heat": 2.8}, {"branch": 2, "at": "q = (0, 1/7, 0)", "equivalent_wavevectors": 2, "frequency_cm-1": 14, "speed_km_per_s": 2.0, "lifetime_ps": 44, "percent_of_heat": 2.7}], "heat_capacity_weighted_anharmonic_linewidth_percent_of_frequency": 2.3, "cubic_forces_at_classical_thermal_displacements_percent_of_harmonic": 25, "four_phonon_percent_of_heat_carrying_phonons_scattering": 12, "tunnelling_percent_of_conductivity": 15}, "structure": {"cell": {"a": 20.296, "b": 6.809, "c": 16.146}, "sites": [["Cs", "8f", 0, 0.2245, 0.1823], ["Cs", "16g", 0.1674, 0.2228, 0.8239], ["Na", "8d", 0.0805, 0, 0], ["Na", "8d", 0.2451, 0, 0], ["Sn", "8d", 0.4121, 0, 0], ["P", "8f", 0, 0.2015, 0.4164], ["P", "16g", 0.1577, 0.2192, 0.5924]], "relaxed_in": "r²SCAN+rVV10", "starting_structure": "a calculated one from the Materials Project"}, "ground_state": {"method": "r²SCAN+rVV10", "program": "dft", "energy_above_hull_meV_per_atom": 0, "magnetic_order": "none"}, "notes_on_the_results": {"notes": ["The conductivity would be 14% higher without four-phonon scattering, and 1% higher in the relaxation-time approximation.", "Our own correction for the longest sound waves, which phono3py's mesh samples poorly, gives 15% of the conductivity.", "The grains' walls are taken to scatter every phonon. The conductivity in grains includes 0.14 W/(m K) of tunnelling, which was calculated again with the walls' scattering added to the modes' widths. The values by axis within one grain include tunnelling.", "Tunnelling isn't calculated again for the mean values without four-phonon scattering and with one isotope of each element, but is held at 0.14 W/(m K).", "By the fitted force constants, the lowest optical mode at Γ is 25 cm⁻¹, moving the atoms mostly along a, with 43% of its kinetic energy on Cs (24% on Cs1 and 19% on Cs2), 27% on Sn and 20% on P (13% on P2); and the lowest mode of the waves that double the cell, at q = (0, 0, 1/2), is 15 cm⁻¹, moving the atoms mostly along a, with 58% of its kinetic energy on Cs (37% on Cs2 and 21% on Cs1), 20% on Sn and 15% on P (10% on P2). Under 40 cm⁻¹ the fit can be off by tens of cm⁻¹, and can hide a weak instability. A mode can be low because its atoms are heavy, so these shares needn't show which atom is held most loosely.", "A separate calculation of its harmonic spectrum, by frozen waves, found no imaginary mode at its own wavevectors."]}, "run_times": {"this_property": ["Drawing of randomly displaced supercells: 2 s on 4 vCPUs (AMD EPYC).", "r²SCAN+rVV10 single point, 44 runs: from 16 s (108 atoms, 2 k-points) to 4.0 min (180 atoms, 2×2×2 k-mesh) on 16 vCPUs, summing to 40 min.", "r²SCAN DFPT permittivity and Born charges with their ground state (36 atoms, 16 k-points, further k-points of its own for the field's response): 2.4 min on 16 vCPUs (Intel Xeon).", "phono3py and FourPhonon, phonon Boltzmann transport with three-phonon scattering and randomly sampled four-phonon processes, after a fit of force constants to given forces (36 atoms, 126 three-phonon q-points): 8.8 min on 16 vCPUs (AMD EPYC).", "Together these used 14 vCPU-hours."]}}